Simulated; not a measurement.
{"formula": "Hf2Co5B4", "space_group": "Fmmm", "property": "plasma frequency and Fermi velocity", "method": {"name": "r²SCAN", "program": "The DFT code and BoltzTraP2 26.3.1", "known_error": "In our tests on 28 metals, its plasma frequencies missed the measured ones by 13% in the median and were mostly too high, most of all in the magnets Fe and FeSn, at 1.7 and 2.6 times the measured."}, "notes": ["BoltzTraP2 interpolated the bands from 2783 irreducible k-points. The sums over the Fermi surface are at 300 K, without spin–orbit coupling. The plasma frequency is Drude's, unscreened. All electrons are taken to have one mean free path λ, which isn't calculated. Correlations that make electrons heavier are left out.", "These are the figures of the magnetic order that is given, and can change much with that order.", "The remaining notes are on the crystal's structure and ground state.", "r²SCAN puts the magnetic metals Cr, Fe and Co too low in energy beside many of their compounds, so one that has been made can seem unstable, most of all where that element is among its competing phases.", "r²SCAN can give a metal moments that are too large, or that the real one lacks, and can choose the wrong order."], "values": {"plasma_frequency_eV": 3.2, "rms_fermi_velocity_1e5_m_per_s": 3.05, "resistivity_times_mean_free_path_1e-16_ohm_m2": 15.9, "lowest_plasma_frequency_eV": 2.43, "highest_plasma_frequency_eV": 3.96, "resistivity_times_mean_free_path_along_best_axis_1e-16_ohm_m2": 11.1, "resistivity_times_mean_free_path_along_worst_axis_1e-16_ohm_m2": 25.2}, "structure": {"cell": {"a": 4.847, "b": 8.608, "c": 10.845}, "sites": [["Hf", "8i", 0, 0, 0.3579], ["Co", "4a", 0, 0, 0], ["Co", "8e", 0.25, 0.25, 0], ["Co", "8f", 0.25, 0.25, 0.25], ["B", "16m", 0, 0.1423, 0.1381]], "relaxed_in": "r²SCAN", "starting_structure": "a guess, made by putting other elements into a known structure and scaling its cell"}, "ground_state": {"method": "r²SCAN", "program": "dft", "energy_above_hull_meV_per_atom": 111, "magnetic_order": "antiferromagnetic"}, "notes_on_the_results": {"notes": ["The plasma frequency is 3.96 eV along c, 3.03 along b and 2.43 along a, with a root mean square of 3.20. On their own k-mesh, these sums have 0.43 states per eV and atom at the Fermi level.", "The resistivity times λ is 11.1 × 10⁻¹⁶ Ω m² along c, 17.0 along b and 25.2 along a, with a harmonic mean of 15.9."]}, "run_times": {"this_property": ["r²SCAN single point with band energies, 19 runs (22 atoms, 432 k-points, spin-polarised): from 49 s (bands at 64 k-points) to 2.3 min (bands at 320 k-points) on 16 vCPUs (AMD EPYC), summing to 32 min.", "BoltzTraP2, band interpolation and Boltzmann transport, 5 runs (22 atoms, 16 bands): from 5 s (64 irreducible k-points) to 76 s (2,783 irreducible k-points) on 4 vCPUs (AMD EPYC), summing to 1.8 min.", "Together these used 8.5 vCPU-hours."]}}